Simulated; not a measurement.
{"formula": "BaCuPuTe3", "space_group": "Cmcm", "property": "electric field gradients and quadrupole couplings", "method": {"name": "r²SCAN+rVV10", "program": "dft", "known_error": "In our tests on 74 crystals, none a known magnet or with a U, 83 quadrupole couplings lay typically 10% from the measured ones, but small ones can be far off, and in four salts with nearly degenerate d orbitals Fe's Mössbauer splittings were mostly 1.6 to 3 times too large."}, "notes": ["The gradients are for atoms at rest. Vzz is the tensor's principal value of largest size. A coupling is the size of eQVzz/h, for the isotope's tabulated quadrupole moment Q (Stone, IAEA, INDC(NDS)-0833, 2021). A site's number counts its element's sites in the structure's order.", "Spin–orbit coupling is left out, which can move the gradients at and beside Pu and Te. In our tests it moved some heavy elements' by next to nothing, and Bi's in Bi₂Se₃ by over half.", "The gradients are those of the magnetic state, whose order, uneven filling of the orbitals or slight distortion can give a site a gradient or an asymmetry that the structure's symmetry forbids. Where it makes a site's atoms differ, the largest is given. An NQR line leaves out the hyperfine field of that order, which would split it.", "The remaining notes are on the crystal's structure and ground state.", "A partly filled 5f shell has several states in r²SCAN, and a calculation can end in one that is up to 0.1 eV per atom above the lowest, with another gap and another ranking of the magnetic orders.", "Spin–orbit coupling, which is left out, splits the 5f bands of plutonium, and may change the band gap markedly.", "r²SCAN+rVV10 can choose the wrong magnetic order, or give one to a crystal that really has none."], "caution": "Some of these results are doubtful; see the notes after them.", "values": {"sites": {"Ba": {"Vzz_1e21_V_per_m2": -2.67, "asymmetry": 0.67, "isotope": "137Ba", "quadrupole_coupling_size_MHz": 15.2, "highest_NQR_line_MHz": 8.17}, "Cu": {"Vzz_1e21_V_per_m2": -0.91, "asymmetry": 0.58, "Vzz_axis": "along c", "isotope": "63Cu", "quadrupole_coupling_size_MHz": 4.85, "highest_NQR_line_MHz": 2.56}, "Pu": {"Vzz_1e21_V_per_m2": null}, "Te1": {"Vzz_1e21_V_per_m2": -16.4, "asymmetry": 0.8}, "Te2": {"Vzz_1e21_V_per_m2": 13.5, "asymmetry": 0.02}}}, "structure": {"cell": {"a": 4.452, "b": 14.832, "c": 11.542}, "sites": [["Ba", "4c", 0, 0.2517, 0.25], ["Cu", "4c", 0, 0.534, 0.25], ["Pu", "4a", 0, 0, 0], ["Te", "4c", 0, 0.9303, 0.25], ["Te", "8f", 0, 0.3611, 0.5658]], "relaxed_in": "r²SCAN+rVV10", "starting_structure": "a calculated one from the Alexandria database"}, "ground_state": {"method": "r²SCAN+rVV10", "program": "dft", "energy_above_hull_meV_per_atom": 0, "magnetic_order": "antiferromagnetic"}, "notes_on_the_results": {"notes": ["In 10²¹ V/m², Vzz comes out as +4.65 (asymmetry 0.27) at Pu. That isn't given as a value, since the f shell may be partly filled, and this calculation can't be relied on for which of its orbitals are filled.", "By Löwdin's projections, Cu's d orbitals hold 9.81 electrons, and dxy + dx²−y² − (dxz + dyz)/2 − dz² is +0.02, with z along the axis of Vzz. These counts move charge from anions to cations, so they compare only between sites with like neighbours, and to about 0.03 electron. A positive imbalance makes Vzz more positive, but uneven p orbitals, which aren't counted, often outweigh it.", "Where the asymmetry is near 1, Vzz's sign and axis say little.", "The remaining notes are on the crystal's structure and ground state.", "The ground state's moments on plutonium are the spins alone, without the orbital moments that spin–orbit coupling brings. The real moments on plutonium, and their order, may be quite different, or they may vanish.", "In r²SCAN+rVV10, a gap as narrow as this crystal's is often half the real one, or less."]}, "run_times": {"this_property": ["r²SCAN+rVV10 single point with electric field gradients (24 atoms, 60 k-points, spin-polarised): 4.7 min on 16 vCPUs (Intel Xeon).", "r²SCAN+rVV10 single point (24 atoms, 60 k-points, spin-polarised): 5.7 min on 16 vCPUs (Intel Xeon).", "Together these used 2.8 vCPU-hours."]}}